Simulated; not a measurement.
{"material": "amorphous In₆₇Ga₁₄Zn₁₁Al₈ oxide", "nominal_atomic_percent": {"Al": 3.27, "Ga": 5.73, "In": 27.4, "O": 59.1, "Zn": 4.5}, "how_its_cells_were_made": "The learned potential PET-MAD-S 1.6 cooled 6 melts of about 99 atoms (starting temperature 3000 to 3300 K) at 66 to 210 K/ps, with its pressure corrected to DFT's, to 45% of their starting temperature, and then to 300 K in a few ps. VASP, in r²SCAN+rVV10 without spin, then relaxed each glass's atoms and volume at 0 K. Springs kept the hot anions from pairing. So fast a quench leaves more disorder than a real glass has, and the composition may really crystallise or unmix.", "cell": "Number 3 of 6. One cell's values scatter about the glass's.", "atoms_in_the_cell": {"Al": 4, "Ga": 5, "In": 27, "O": 58, "Zn": 4}, "structure": {"method": "A learned potential's quench, last relaxed in r²SCAN+rVV10 by our DFT code.", "cubic_cell_side_angstrom": 10.728, "positions_angstrom": {"Al": [[8.32, 9.5, 2.63], [6.57, 6.89, 9.25], [3.77, 5.72, 8.81], [3.33, 8.18, 3.08]], "Ga": [[2.65, 9.53, 5.58], [5.18, 1.38, 9.74], [6.22, 6.96, 1.73], [2.29, 3.09, 9.19], [9.82, 2.67, 10.31]], "In": [[9.78, 5.14, 8.55], [5.03, 6.82, 6.0], [2.23, 8.07, 0.39], [0.58, 7.7, 7.12], [9.11, 4.27, 5.67], [8.66, 4.39, 1.9], [7.0, 3.72, 9.09], [1.28, 10.71, 9.16], [8.43, 0.05, 10.08], [5.44, 9.58, 0.8], [4.39, 2.73, 6.49], [3.35, 1.34, 3.77], [0.73, 1.92, 6.17], [7.68, 8.64, 7.0], [6.3, 3.69, 4.08], [4.3, 3.93, 0.89], [0.39, 6.77, 3.77], [0.88, 3.44, 2.97], [4.07, 8.87, 8.31], [8.64, 1.52, 4.01], [10.34, 9.81, 5.0], [3.64, 5.04, 3.63], [9.08, 7.43, 0.25], [7.72, 1.14, 7.07], [1.85, 4.86, 6.49], [5.73, 10.0, 4.47], [1.13, 5.23, 0.49]], "O": [[9.81, 10.71, 3.09], [9.97, 6.26, 5.5], [7.31, 10.28, 5.71], [4.06, 8.22, 1.49], [2.54, 2.82, 5.37], [1.75, 7.66, 2.46], [1.73, 10.09, 0.37], [0.05, 3.77, 6.96], [0.38, 7.08, 10.64], [1.77, 1.54, 2.4], [2.44, 4.4, 1.92], [1.69, 5.18, 4.44], [6.83, 7.55, 5.4], [4.34, 10.39, 9.7], [3.3, 3.95, 7.87], [8.8, 4.36, 10.36], [10.04, 2.65, 1.46], [5.25, 5.46, 2.08], [1.29, 8.27, 5.2], [7.58, 10.19, 8.37], [3.37, 6.37, 7.14], [3.59, 9.73, 3.88], [4.58, 0.55, 1.94], [9.31, 8.3, 3.63], [5.76, 2.08, 8.05], [10.25, 2.91, 4.38], [3.41, 2.14, 10.36], [2.97, 4.84, 10.16], [9.63, 0.87, 6.0], [5.91, 7.8, 7.92], [7.97, 4.99, 3.99], [4.29, 9.12, 6.27], [3.44, 7.36, 9.58], [4.03, 7.01, 4.15], [6.58, 8.6, 2.6], [1.91, 9.27, 7.83], [7.99, 6.34, 1.59], [0.61, 3.68, 9.82], [7.55, 2.63, 5.51], [4.5, 3.12, 3.01], [8.37, 6.94, 9.07], [7.24, 0.18, 3.09], [8.8, 9.37, 0.89], [6.33, 7.77, 0.01], [5.58, 5.41, 9.13], [4.9, 1.21, 5.14], [8.07, 4.62, 7.51], [5.89, 2.94, 10.72], [4.96, 4.6, 5.43], [7.48, 2.8, 2.58], [6.57, 0.48, 0.12], [10.4, 0.78, 10.33], [1.73, 1.64, 8.1], [10.58, 5.28, 2.24], [8.47, 2.06, 9.06], [0.87, 6.0, 8.12], [1.53, 0.21, 5.2], [9.74, 8.92, 6.85]], "Zn": [[0.15, 0.65, 1.61], [2.95, 0.76, 0.94], [6.28, 1.54, 1.79], [8.26, 6.85, 4.39]]}}, "density": {"method": "The volume that VASP's r²SCAN+rVV10 gave after the learned potential's quench.", "known_error": "It was 4% from the measured density (root mean square) in 45 oxide glasses and dense films.", "g_per_cm3": 6.38}, "thermal_conductivity": {"method": "Calculated by the harmonic theory of Allen and Feldman, in r²SCAN+rVV10 without spin, by our plane-wave PAW DFT code. That relaxed the cell's atoms again at its volume, to 0.003 eV/Å, and found its force constants by perturbation theory, at 500 eV and Γ. They were interpolated to 4×4×4 wavevectors, with the long-ranged forces of the Born charges. A mode's diffusivity sums its couplings to the others by the heat flux, and we gave that sum's delta function a Gaussian's standard deviation of 1.1 meV, which is four spacings of the lower half of the modes. The modes have Bose–Einstein statistics, and the structure is frozen at every temperature. Anharmonicity, the long free paths of sound waves, any electrons' heat and a film's interfaces are left out.", "known_error": "It usually reads low, and it failed its check on films. For about 55 bulk oxide glasses at room temperature, it gave a median 0.8 of the measured value, and 0.65 to 1.1 for eight in ten. About a quarter of those were measured as diffusivities, which we multiplied by our own heat capacities. For 19 oxide and nitride films the median was 0.8 too, but that range was 0.5 to 1.6, and it predicted the changes between one laboratory's films no better than assuming none. In–Zn and In–Ga–Zn oxides read 0.45 to 0.75, and no oxide of Hf or Zr could be checked. Other temperatures are nearly unchecked, and the cold values can be much lower still, as Si₃N₄'s was at 100 K.", "at_300_k_w_per_m_k": 0.787, "along_x_y_and_z_at_300_k_w_per_m_k": [0.768, 0.84, 0.752], "by_temperature_w_per_m_k": {"100 K": 0.435, "150 K": 0.576, "200 K": 0.673, "250 K": 0.74, "300 K": 0.787, "400 K": 0.842, "500 K": 0.873, "600 K": 0.89}}, "dielectric_response": {"method": "Perturbation theory in r²SCAN+rVV10 by our DFT code, on a shifted 2×2×2 mesh, with the ions' part from the harmonic modes at Γ. One soft mode can dominate that part in a cell.", "known_error": "These weren't themselves checked against measurements. In 356 oxide cells both constants were a median 2% above those of a method in VASP, whose static constant erred by about 25% against measured oxides. That one was 1.6 to 1.8 times too high for five of nine films with much La or Zr, and only 0.4 to 0.6 of the four highest measured constants, those of Nb₂O₅, SrTa₂O₆, LaLuO₃ and a bismuth borate.", "electronic_dielectric_constant": 4.28, "static_dielectric_constant": 17.7, "mean_born_charges_e": {"Al": 2.87, "Ga": 2.99, "In": 3.25, "O": -2.12, "Zn": 2.17}}, "notes_on_the_results": {"remarks": ["1 of the 6 melts showed Bragg peaks at first, and ended amorphous only when cooled again, faster."]}, "run_times": ["r²SCAN+rVV10 relaxation, perturbation theory with a field and Allen–Feldman sums in our DFT code (98 atoms): 596 s on 16 vCPUs (AMD EPYC)."]}